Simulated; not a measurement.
{"formula": "BaFe2S3", "space_group": "Pm", "property": "magnetocrystalline anisotropy and orbital moments", "method": {"name": "r²SCAN with spin–orbit coupling, by second variation with a local stand-in for r²SCAN's exchange–correlation kernel in the spins' response", "program": "dft", "known_error": "On insulators with first-row d³ or high-spin d⁵ ions in our tests, it missed the measured anisotropy by up to 0.35 meV per magnetic atom."}, "notes": ["Orbital moments are means over a site's atoms, within atomic spheres, in second variation, and positive where parallel to the atom's spin.", "The finest k-mesh has 240 points, with 285 empty bands and a smearing of 0.05 eV.", "The remaining notes are on the crystal's structure and ground state.", "The crystal's structure is within 0.1 Å of space group Amm2.", "r²SCAN can choose the wrong magnetic order, or give one to a crystal that really has none."], "caution": "Some of these results are doubtful; see the notes after them.", "values": {"anisotropy_constant_MJ_per_m3": 0.13, "anisotropy_energy_meV_per_magnetic_atom": 0.053, "easy_axis": "[−0.68 0 1]", "hard_axis": "b", "direction_is_clear_of_the_known_error": false, "orbital_moments_μB": {"spins along [−0.68 0 1]": {"Fe1": 0.04, "Fe2": 0.045}, "spins along [1 0 0.81]": {"Fe1": 0.041, "Fe2": 0.037}}}, "structure": {"cell": {"a": 7.309, "b": 5.24, "c": 7.313, "beta": 105.92}, "sites": [["Ba", "1a", 0, 0, 0], ["Ba", "1b", 0.3865, 0.5, 0.6122], ["Fe", "2c", 0.5439, 0.2397, 0.1594], ["Fe", "2c", 0.8381, 0.2395, 0.4553], ["S", "1a", 0.1015, 0, 0.4759], ["S", "1a", 0.5257, 0, 0.8967], ["S", "1a", 0.5584, 0, 0.4381], ["S", "1b", 0.2881, 0.5, 0.1327], ["S", "1b", 0.8056, 0.5, 0.1939], ["S", "1b", 0.8637, 0.5, 0.7105]], "relaxed_in": "r²SCAN", "starting_structure": "a measured one from the Crystallography Open Database"}, "ground_state": {"method": "r²SCAN", "program": "dft", "energy_above_hull_meV_per_atom": 0, "magnetic_order": "antiferromagnetic"}, "notes_on_the_results": {"notes": ["In the calculated order, spins are parallel out to 2.60 Å, and opposed in all of the Fe1–Fe1 pairs at 2.73 Å and in all of the Fe2–Fe2 pairs at 2.73 Å. An element's sites are numbered as they come in the structure. The real crystal's pattern can be another.", "Spin–orbit coupling is added to the collinear state by second variation. In r²SCAN the spin moments within atomic spheres are Fe1 ±3.10, Fe2 ±3.10, S3 ±0.19, S2 ±0.16, S1 ±0.16 μB. Without spin–orbit coupling, and on a rough k-mesh, the gap is about 1.2 eV.", "The easiest direction comes out as [−0.68 0 1]. Spins along [1 0 0.81] cost 0.053 meV per magnetic atom more, and along b, the hardest, 0.130. The barrier between the first two is K = 0.127 MJ/m³. In our tests on insulators semilocal functionals have missed by as much as this K, so which direction is easiest is in some doubt.", "In meV per magnetic atom, the energy along [1 0 0.81] less that along [−0.68 0 1] is made of +0.100 from spin–orbit coupling in second variation and −0.046 from the dipolar fields of every atom's moment, an anion's too (without a sample's shape). Half the change in each element's spin–orbit energy is Ba −0.003, Fe +0.113, S −0.013. That splits what two elements cause together equally between them, and would add up to the first part if second order were exact.", "The anisotropy is for 0 K, and includes the dipolar energy. We haven't tested the orbital moments against measurements. The anisotropy belongs to the distorted crystal, and can be quite different in space group Cmcm, with which the relaxation began.", "The remaining notes are on the crystal's structure and ground state.", "The crystal's relaxation began in space group Cmcm with 12 atoms in the primitive cell, and didn't keep that symmetry.", "Without a U, the gap in r²SCAN of a compound with moments on an open d shell can be several times too narrow."]}, "run_times": {"this_property": ["r²SCAN single point with force-theorem magnetic anisotropy, 2 runs (24 atoms, 30 k-points, spin-polarised): 5.5 min and 17 min (240-point k-mesh for the non-self-consistent bands) on 16 vCPUs.", "pymatgen, Ewald sums of magnetic dipoles: 1 s on 4 vCPUs (Intel Xeon).", "Together these used 6.1 vCPU-hours."]}}